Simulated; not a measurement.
{"formula": "Cu3Sn(PO4)4", "space_group": "Pm", "property": "surface energy and band edges", "of": {"face": "(1 0 0)", "terminations": ["3 O, with O at 0.51 Å beneath it as cut", "3 O, with Cu at 0.43 Å beneath it as cut"]}, "method": {"name": "r²SCAN on a slab, with HSE06 for the band edges that are marked so", "program": "dft", "known_error": "Magnets with a gap are untested, and on ten faces of other crystals ionisation energies were on average 0.8 eV too low in r²SCAN and 0.4 eV off in HSE06, and up to 1.7 and 1.1 too low."}, "notes": ["The band edges given are the crystal's own.", "The surface stress is rough: in our test on one face of a metal, it went from 0.8 to 1.9 N/m with the mesh and the thickness.", "The moments are sizes, for each element's outermost atoms, however deep those lie. Each is within a sphere whose radius is about 0.4 of its atom's shortest bond, so a change in that bond at the face changes the value by that alone.", "The cut breaks 1.7 Cu–O (1.85 Å) and 1.7 Sn–O (2.02 Å) bonds per nm², for the two new faces together.", "The slab's two sides differ, so its energy and stress are their means, and any pair of numbers is in the order of the terminations.", "The slab's atoms weren't shaken in DFT, so any distortion that orders the orbitals at the face may have been missed. In our tests with a U on six faces whose ions have a choice of orbitals, shaking lowered two surface energies, by 12 and 23%.", "The slab is bare and stoichiometric. A learned potential (PET-OMat) chose its cut and starting positions, from which r²SCAN relaxed it, with its middle held. A reconstruction may have been missed.", "The values leave out spin–orbit coupling.", "The remaining notes are on the crystal's structure and ground state.", "r²SCAN can choose the wrong magnetic order, or give one to a crystal that really has none."], "caution": "Some of these results are doubtful; see the notes after them.", "values": {"mean_surface_energy_J_per_m2": 0.45, "ionisation_energy_eV": [7.54, 7.98], "electron_affinity_eV": [7.22, 7.66], "ionisation_energy_hse06_eV": [8.69, 8.82], "electron_affinity_hse06_eV": [7.24, 7.37], "work_function_eV": [7.41, 7.85], "mean_tensile_surface_stress_averaged_over_directions_N_per_m": 0.0, "outer_atoms_move_out_from_slab_middle_A": [{"O": {"least": -0.31, "greatest": -0.13}}, {"O": 0.06}], "moment_within_spheres_of_topmost_atoms_μB": [{"Cu": 0.03}, {"Cu": 0.42}], "their_moment_within_spheres_in_the_crystal_μB": [{"Cu": 0.02}, {"Cu": 0.0}]}, "structure": {"cell": {"a": 5.027, "b": 5.987, "c": 9.917, "beta": 92.35}, "sites": [["Cu", "1a", 0, 0, 0], ["Cu", "1a", 0.243, 0, 0.4977], ["Cu", "1b", 0.5023, 0.5, 0.8861], ["Sn", "1b", 0.8362, 0.5, 0.403], ["P", "1a", 0.4342, 0, 0.8051], ["P", "1a", 0.8019, 0, 0.2883], ["P", "1b", 0.2995, 0.5, 0.59], ["P", "1b", 0.961, 0.5, 0.0789], ["O", "1a", 0.0993, 0, 0.3221], ["O", "1a", 0.1347, 0, 0.8309], ["O", "1a", 0.4632, 0, 0.6527], ["O", "1a", 0.76, 0, 0.1345], ["O", "1b", 0.031, 0.5, 0.2321], ["O", "1b", 0.2631, 0.5, 0.7407], ["O", "1b", 0.5934, 0.5, 0.5608], ["O", "1b", 0.6564, 0.5, 0.0583], ["O", "2c", 0.0946, 0.299, 0.0132], ["O", "2c", 0.1354, 0.3084, 0.5175], ["O", "2c", 0.5842, 0.2, 0.8712], ["O", "2c", 0.6602, 0.2052, 0.3507]], "relaxed_in": "r²SCAN", "starting_structure": "a calculated one from the Materials Project", "slab": {"atoms": 192, "thickness_A": 20.1, "surface_cell": {"a": 9.92, "b": 11.97, "gamma": 90.0}}}, "ground_state": {"method": "r²SCAN", "program": "dft", "energy_above_hull_meV_per_atom": 80, "magnetic_order": "antiferromagnetic"}, "notes_on_the_results": {"notes": ["Those differ slightly, which adds to the error of any difference between the runs, and can by itself fail a check.", "Relaxing moves O atoms by up to 1.1 Å, so the values are of a face that has rearranged, and may no longer end as it was cut.", "The slab was started in the crystal's magnetic order, and no other was tried, but the spins of some Cu atoms near a face turned over.", "The slab has next to no gap. That may be because its faces have states of their own or charge passes between them, but also because its d or f electrons have filled other orbitals than in the crystal, so all its values are doubtful.", "HSE06 was run on a mesh that is coarse for a slab with no gap, so its band edges are less sure.", "The remaining notes are on the crystal's structure and ground state.", "Without a U, the gap in r²SCAN of a compound with moments on an open d shell can be several times too narrow."]}, "run_times": {"this_property": ["The learned potential PET-OMat, first guess at the structure, which DFT may not use (48 atoms): 13 s on 4 vCPUs (Intel Xeon).", "The learned potential PET-OMat, screening and relaxations of candidate slabs, 7 runs: from 8 s (at most 96 atoms) to 17 min (at most 200 atoms, 9 faces) on 16 vCPUs, summing to 40 min.", "r²SCAN single point, 19 runs (spin-polarised): from 39 s (48 atoms, 72 k-points) to 22 min (96 atoms, 66 k-points, cell with vacuum) on 16 vCPUs, summing to 1.9 h.", "r²SCAN single point, 6 runs (spin-polarised, cell with vacuum): from 13 min (192 atoms, 30 k-points) to 79 min (240 atoms, 25 k-points) on 32 vCPUs, summing to 3.9 h.", "r²SCAN relaxation in a fixed cell (144 atoms, 6 k-points, spin-polarised, cell with vacuum, 9 steps): 2.9 h on 16 vCPUs (Intel Xeon).", "r²SCAN relaxation in a fixed cell, 5 runs (spin-polarised, cell with vacuum): from 1.7 min (48 atoms, 15 k-points, 9 steps) to 31 min (96 atoms, 32 k-points, 9 steps) on 16 vCPUs, summing to 57 min.", "r²SCAN relaxation in a fixed cell, 3 runs (16 k-points, spin-polarised, cell with vacuum): from 20 min (144 atoms, 7 steps) to 47 min (240 atoms, 6 steps) on 32 vCPUs (Intel Xeon), summing to 88 min.", "r²SCAN single point with band energies (192 atoms, 30 k-points, bands at 12 k-points, spin-polarised, cell with vacuum): 17 min on 32 vCPUs (Intel Xeon).", "r²SCAN single point with band energies, 2 runs (48 atoms, bands at 1 k-point, spin-polarised): 20 s (16 k-points) and 52 s (54 k-points) on 16 vCPUs.", "HSE06 single point with band energies (48 atoms, 16 k-points, bands at 2 k-points, spin-polarised): 4.8 min on 32 vCPUs (Intel Xeon).", "HSE06 single point, 2 runs (144 atoms, spin-polarised, cell with vacuum): 15 min (4 k-points) and 40 min (6 k-points) on 32 vCPUs.", "HSE06 single point (48 atoms, 12 k-points, spin-polarised, cell with vacuum): 3.9 min on 16 vCPUs (AMD EPYC).", "Together these used 318 vCPU-hours.", "These runs were for 4 cuts of its faces together."]}}